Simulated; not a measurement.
{"formula": "NaMnSi2O6", "space_group": "C2/c", "property": "lattice thermal conductivity", "of": {"temperature_K": 600}, "method": {"name": "the phonons' Boltzmann equation with three-phonon, four-phonon and isotope scattering but none by spins, and wave-like tunnelling between branches, on forces from r²SCAN+U", "program": "The DFT code, phono3py 4.13 and FourPhonon 1.3, with our own scripts for the force constants", "known_error": "In our test of r²SCAN near 300 K on 44 crystals that are bonded in three dimensions, it lay typically 13% above single crystals' measured values and 50% above polycrystals', and one in ten was off by a factor of 2. None of those was a metal or a magnet, or held hydrogen."}, "notes": ["The conductivity is a mean over directions, for the perfect lattice as it is at 0 K, whether or not that survives to this temperature.", "The force constants were fitted to the forces in 70 randomly displaced supercells, with Born charges found by perturbation theory with PBEsol+U, on the crystal as relaxed in that, with a U of 3.9 eV on Mn.", "The forces are those of the ferromagnetic state that was calculated, at 0 K. Heat that the spins carry is left out, and so is their scattering of phonons. That scattering would lower the lattice's part, above all where the spins are disordered. In our test at 300 K, MnF₂, MnO and MnTe, and NiO and Fe₂O₃ with a U, came out at 0.7 to 1.4 times their measured conductivities, but Cr₂O₃ at 3.4 times.", "The strongest bonds set the cubic forces' share, which says little of a loosely held atom.", "The carriers' medians are weighted by the heat that each mode carries, and that of the free path needn't be the product of the other two. These medians follow whichever modes still carry the heat, so more scattering can raise them.", "Branches are counted from the lowest at each wavevector.", "The phonons' mesh has 350 wavevectors, and a listed mode's share of the heat is that of all its equivalent wavevectors together. The modes nearest Γ also stand for the longer waves that the mesh misses, so their shares, and those of the lowest frequencies, depend on the mesh. The four-phonon rates are sampled at random, so the lifetime and share of a mode that is scattered mostly that way can be far off.", "Tunnelling between branches is in the conductivity, and is left out of the shares of the heat and of the medians.", "An element's sites are numbered in the order in which the structure lists them.", "The heat capacity and the diffusivity too are the vibrations' alone.", "Wavevectors q are in the reciprocal axes of the conventional cell.", "The remaining notes are on the crystal's structure and ground state.", "In our tests on oxides, the gap in r²SCAN with a U missed measured ones by 0.5 eV on average, and was about as often too wide as too narrow.", "r²SCAN+U can choose the wrong magnetic order, or give one to a crystal that really has none."], "values": {"conductivity_W_per_m_K": 4.1, "conductivity_by_axis_W_per_m_K": {"a": 3.6, "b": 3.8, "c": 5.2}, "principal_conductivities_W_per_m_K": [3.3, 3.8, 5.2], "isotopically_pure_conductivity_W_per_m_K": 4.1, "conductivity_in_100_nm_grains_W_per_m_K": 3.5, "conductivity_by_axis_within_one_100_nm_grain_W_per_m_K": {"a": 3.1, "b": 3.2, "c": 4.6}, "frequency_below_which_heat_is_carried_in_100_nm_grains_cm-1": {"50%": 105, "90%": 466}, "percent_of_heat_by_the_lowest_three_branches_in_100_nm_grains": 59, "lattice_thermal_diffusivity_mm2_per_s": 1.2, "isochoric_heat_capacity_MJ_per_m3_K": 3.42, "heat_carriers": {"median_free_path_nm": 12, "median_speed_km_per_s": 3.9, "median_lifetime_ps": 3.0, "percent_of_heat_capacity_that_carries_half_the_heat": 0.77}, "frequency_below_which_heat_is_carried_cm-1": {"50%": 89, "90%": 409}, "percent_of_heat_by_frequency_cm-1": {"0 to 100": 57, "100 to 200": 19, "200 to 300": 9, "300 to 400": 4, "400 to 500": 3, "500 to 600": 2, "600 to 700": 1, "over 700": 5}, "percent_of_heat_by_branch": {"1": 22, "2": 25, "3": 19, "4": 2, "5": 2, "6": 2, "7 to 60": 28}, "modes_that_carry_the_most_heat": [{"branch": 2, "at": "q = (0, 0, 1/7)", "equivalent_wavevectors": 2, "frequency_cm-1": 40, "speed_km_per_s": 4.2, "lifetime_ps": 28, "percent_of_heat": 3.5}, {"branch": 3, "at": "q = (1/5, 0, 0)", "equivalent_wavevectors": 2, "frequency_cm-1": 58, "speed_km_per_s": 7.8, "lifetime_ps": 11, "percent_of_heat": 3.5}, {"branch": 3, "at": "q = (0, 1/5, 0)", "equivalent_wavevectors": 2, "frequency_cm-1": 60, "speed_km_per_s": 7.6, "lifetime_ps": 9.4, "percent_of_heat": 3.3}, {"branch": 2, "at": "q = (1/5, 1/5, 0)", "equivalent_wavevectors": 4, "frequency_cm-1": 47, "speed_km_per_s": 4.3, "lifetime_ps": 16, "percent_of_heat": 3.1}, {"branch": 1, "at": "q = (0, 1/5, 0)", "equivalent_wavevectors": 2, "frequency_cm-1": 33, "speed_km_per_s": 4.0, "lifetime_ps": 23, "percent_of_heat": 2.3}, {"branch": 1, "at": "q = (1/5, 0, 0)", "equivalent_wavevectors": 2, "frequency_cm-1": 29, "speed_km_per_s": 4.7, "lifetime_ps": 18, "percent_of_heat": 2.1}, {"branch": 1, "at": "q = (1/5, 1/5, 0)", "equivalent_wavevectors": 4, "frequency_cm-1": 41, "speed_km_per_s": 4.0, "lifetime_ps": 11, "percent_of_heat": 1.8}, {"branch": 3, "at": "q = (1/5, 1/5, 0)", "equivalent_wavevectors": 4, "frequency_cm-1": 82, "speed_km_per_s": 7.0, "lifetime_ps": 3.5, "percent_of_heat": 1.8}], "heat_capacity_weighted_anharmonic_linewidth_percent_of_frequency": 3.4, "cubic_forces_at_classical_thermal_displacements_percent_of_harmonic": 19, "four_phonon_percent_of_heat_carrying_phonons_scattering": 18, "tunnelling_percent_of_conductivity": 22}, "structure": {"cell": {"a": 9.523, "b": 8.618, "c": 5.369, "beta": 105.1}, "sites": [["Na", "4e", 0, 0.2022, 0.25], ["Mn", "4e", 0, 0.5937, 0.25], ["Si", "8f", 0.2055, 0.0885, 0.7522], ["O", "8f", 0.1183, 0.4234, 0.1636], ["O", "8f", 0.1387, 0.2596, 0.695], ["O", "8f", 0.1435, 0.0082, 0.98]], "relaxed_in": "r²SCAN+U (U = 1.7 eV on Mn)", "starting_structure": "a measured one from the Crystallography Open Database"}, "ground_state": {"method": "r²SCAN+U", "program": "dft", "energy_above_hull_meV_per_atom": 0, "magnetic_order": "ferromagnetic"}, "notes_on_the_results": {"notes": ["The direction of the lowest principal value lies 7° from the normal to b and c.", "The conductivity would be 20% higher without four-phonon scattering, and unchanged in the relaxation-time approximation.", "Our own correction for the longest sound waves, which phono3py's mesh samples poorly, gives 12% of the conductivity.", "The grains' walls are taken to scatter every phonon. The conductivity in grains includes 0.90 W/(m K) of tunnelling, which was calculated again with the walls' scattering added to the modes' widths. The values by axis within one grain include tunnelling.", "Tunnelling isn't calculated again for the mean values without four-phonon scattering and with one isotope of each element, but is held at 0.90 W/(m K).", "By the fitted force constants, the lowest optical mode at Γ is 127 cm⁻¹, with 83% of its kinetic energy on Na; and the lowest mode of the waves that double the cell, at the zone-boundary point q = (1, 0, 0), is 82 cm⁻¹, with 51% of its kinetic energy on O (37% on O3 and 11% on O1), 20% on Na, 14% on Si and 14% on Mn. A mode can be low because its atoms are heavy, so these shares needn't show which atom is held most loosely.", "A separate calculation of its harmonic spectrum, by frozen waves, found no imaginary mode at its own wavevectors."]}, "run_times": {"this_property": ["Drawing of randomly displaced supercells: 3 s on 4 vCPUs (AMD EPYC).", "r²SCAN+U single point, 74 runs (spin-polarised): from 16 s (60 atoms, 9 k-points) to 76 s (100 atoms, 12 k-points) on 16 vCPUs (AMD EPYC), summing to 41 min.", "PBEsol+U single point, 4 runs (20 atoms, spin-polarised): from 9 s (30 k-points, light settings) to 15 s (48 k-points) on 4 vCPUs (AMD EPYC), summing to 47 s.", "PBEsol+U single point (20 atoms, 180 k-points, spin-polarised): 16 s on 16 vCPUs (AMD EPYC).", "PBEsol+U search for the lowest filling of the orbitals, 2 runs (20 atoms, 12 k-points, spin-polarised, light settings): 7 to 8 s each on 4 vCPUs (AMD EPYC).", "PBEsol+U relaxation (20 atoms, 48 k-points, spin-polarised, 5 steps): 11 s on 16 vCPUs (AMD EPYC).", "PBEsol+U single point with band energies, 2 runs (20 atoms, 180 k-points, spin-polarised): 16 s (bands at 6 k-points) and 23 s (bands at 90 k-points) on 16 vCPUs (AMD EPYC).", "PBEsol+U DFPT permittivity and Born charges with their ground state (20 atoms, 120 k-points, further k-points of its own for the field's response, spin-polarised): 77 s on 16 vCPUs (AMD EPYC).", "phono3py and FourPhonon, phonon Boltzmann transport with three-phonon scattering and randomly sampled four-phonon processes, after a fit of force constants to given forces (20 atoms, 350 three-phonon q-points): 4.5 min on 16 vCPUs (Intel Xeon).", "Together these used 13 vCPU-hours."]}}